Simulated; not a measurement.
{"formula": "CuAsO4", "space_group": "I4_1md", "property": "band gap", "method": {"name": "HSE06, without phonons or spin–orbit coupling", "program": "dft", "known_error": "In our tests on nine magnetic oxides of copper, HSE06's gap was always wider than the measured one, by 1.4 eV on average."}, "notes": ["Whether the gap is direct is judged in the zone of the magnetic cell, which is twice as large as the crystal's primitive cell and folds its bands.", "HSE06 can hold up moments and open a false gap in a compound of more than divalent copper that is really a metal.", "The remaining notes are on the crystal's structure and ground state.", "r²SCAN can choose the wrong magnetic order, or give one to a crystal that really has none."], "caution": "The crystal's structure or ground state is in some doubt; see the notes after the results.", "structure": {"cell": {"a": 6.245, "c": 5.788}, "sites": [["Cu", "4a", 0, 0, 0], ["As", "4a", 0, 0, 0.4857], ["O", "8b", 0, 0.1913, 0.2561], ["O", "8b", 0, 0.1908, 0.7276]], "relaxed_in": "r²SCAN", "starting_structure": "a calculated one from the Alexandria database"}, "values": {"band_gap_eV": 1.82, "gap_type": "indirect", "least_direct_gap_eV": 2.03}, "ground_state": {"method": "r²SCAN", "program": "dft", "energy_above_hull_meV_per_atom": 72, "band_gap_eV": 0.39, "magnetic_order": "antiferromagnetic"}, "notes_on_the_results": {"notes": ["The remaining notes are on the crystal's structure and ground state.", "Another structure of this formula, one built by analogy with a form of AuAsO₄, in space group C2/c, lies 15 meV per atom below the crystal.", "In its magnetic order, a distortion shifts atoms by up to 0.02 Å, which is averaged out in the structure that is given."]}, "run_times": {"this_property": ["HSE06 single point with band energies (24 atoms, 32 k-points, bands at 2 k-points, spin-polarised): 46 s on 16 vCPUs (AMD EPYC)."]}}